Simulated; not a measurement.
{"formula": "YbNiAl2", "space_group": "Cmcm", "property": "a calculation that gave no result", "of": {"calculation": "the Raman spectrum"}, "method": {"name": "the Raman spectrum, for the crystal as relaxed in r²SCAN", "program": "dft"}, "notes": ["The remaining notes are on the crystal's structure and ground state.", "r²SCAN binds trivalent Yb too weakly, by about 0.6 eV for each Yb atom beyond its usual error, and divalent YbCl₂ by 0.4, in our tests against measurement. It also puts Yb's filled 4f levels too high, which narrows the gap of a compound of divalent Yb or closes it."], "caution": "The crystal's structure or ground state is in some doubt; see the notes after the results.", "structure": {"cell": {"a": 4.012, "b": 10.07, "c": 6.962}, "sites": [["Yb", "4c", 0, 0.0556, 0.25], ["Ni", "4c", 0, 0.7817, 0.25], ["Al", "8f", 0, 0.3375, 0.0558]], "relaxed_in": "r²SCAN", "starting_structure": "a measured one from the Crystallography Open Database"}, "ground_state": {"method": "r²SCAN", "program": "dft", "energy_above_hull_meV_per_atom": 0, "magnetic_order": "antiferromagnetic", "kind_of_order_is_decided_in_this_method": false}, "notes_on_the_results": {"notes": ["The electrons, or their response, did not reach self-consistency.", "The remaining notes are on the crystal's structure and ground state.", "The magnetic order is undecided, since the lowest states are too close to rank with confidence. DFT often gives a metal weak moments that the real one lacks, so this one's may not be real.", "Spin–orbit coupling takes the ground state's density of states at the Fermi level from 1.26 to 2.29 per eV per atom. So large a change may come from a sharp peak, and is then unreliable.", "Spin–orbit coupling takes the ground state's largest spin moment from 0.29 to 0.17 μB."]}, "run_times": {"this_calculation": ["r²SCAN finite-difference Γ-point phonons with their ground state, with its SCF unconverged, 2 runs (16 atoms, 336 k-points, spin-polarised): 36 to 67 min each on 16 vCPUs (Intel Xeon)."]}}